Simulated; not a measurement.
{"formula": "KBr", "space_group": "Fm-3m", "property": "the elastic constants, and the bulk, shear and Young's moduli, in a hybrid", "method": {"name": "small strains in a hybrid, starting from the crystal as relaxed in r²SCANh", "program": "dft", "run_in": "r²SCANh", "as_run": ["The DFT code strained the relaxed crystal in r²SCANh. Its stresses are corrected for a coarse k-mesh by runs of r²SCAN."], "in_general": "The crystal is strained slightly along each independent direction, in the hybrid that relaxed it and its own magnetic order. Each cell's atoms are relaxed on a coarse k-mesh, and r²SCAN's change of stress on a fine one corrects for that, except in a magnetic or correlated insulator, or where a strain nearly closes r²SCAN's gap. The moduli are Hill's means at 0 K. The DFT code relaxes the crystal and each strained cell's atoms, and gives the stresses. Our own scripts combine them and fit the constants."}, "notes": ["The DFT code strained the relaxed crystal in r²SCANh. Its stresses are corrected for a coarse k-mesh by runs of r²SCAN."], "caution": "Some of these results are doubtful; see the notes after them.", "structure": {"cell": {"a": 6.609}, "sites": [["K", "4a", 0, 0, 0], ["Br", "4b", 0.5, 0.5, 0.5]], "relaxed_in": "r²SCANh", "starting_structure": "a measured one from the Crystallography Open Database"}, "values": {"bulk_modulus_in_GPa": 16, "shear_modulus_in_GPa": 9, "Young's_modulus_in_GPa": 22}, "notes_on_the_results": {"notes": ["Elastic constants in GPa (atoms relaxed under strains of about 1%): C₁₁ = 38.4, C₁₂ = 4.6, C₄₄ = 5.4.", "A polycrystal, by Hill's mean: bulk modulus 15.9 GPa, shear modulus 8.7 GPa, Young's modulus 22.0 GPa, Poisson's ratio 0.27. The crystal is so anisotropic that the mean is only a rough guide, since Reuss's and Voigt's bounds put the shear modulus between 7.4 and 10.0 GPa.", "Held at the hybrid's lattice and not its own, and with its atoms relaxed, r²SCAN gives a bulk modulus of 15.9 GPa and a shear modulus of 8.7 GPa."]}, "run_times": {"this_calculation": ["r²SCAN relaxation in a fixed cell for the elastic constants, 3 runs (2 atoms, 6×6×6 k-mesh, 1 step): 2 to 3 s each on 4 vCPUs, summing to 7 s.", "r²SCANh relaxation in a fixed cell for the elastic constants, 2 runs (2 atoms, 4×4×4 k-mesh, 1 step): 6 s each on 16 vCPUs (AMD EPYC).", "r²SCAN single point for the elastic constants, 4 runs (2 atoms): from 1 s (4×4×4 k-mesh) to 1 s (6×6×6 k-mesh) on 4 vCPUs (AMD EPYC), summing to 4 s.", "Together these used 3.9 vCPU-minutes."]}}